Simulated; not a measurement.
{"series": "Core levels after adsorption of NHx on Mo(110), with half a layer of O in threefold hollows (2×1)", "what_changes": "the number of H", "about": "These values are gathered from the members' own records, and the series may have further members that aren't given here. A pair of members is compared in the methods that have both. The methods disagree on it if two put it in opposite orders, each by more than any stated margin, and it's otherwise too close to tell if one is within that margin. Signs are counted likewise. A percentage is null where the mean size is within the margin. Agreement between methods doesn't show that they're right.", "quantities": [{"quantity": "N 1s binding energy from the Fermi level, in eV", "methods_and_checks": ["Plane-wave PAW DFT in VASP 6.6.1, as the difference of total energies with and without a core hole, corrected on a surface for the hole's periodic images. Each functional takes the same structure, which r²SCAN+rVV10 in our DFT code relaxed, mostly from a learned potential's proposal. Each element's binding energies are tied to one measured line, so the functionals' agreement on their size shows little, and it's their changes between members that test them. The runs have a frozen core, and on our test molecules r²SCAN's 2p shifts of Al, Si, P and S were on average 6 to 7% larger than all-electron PySCF's, by up to 0.6 eV, and some metals' were off by as large a share or more. A small shift whose initial- and final-state parts nearly cancel can be off by a larger one. A member with unlike atoms of an element gives the sort that its note names. Unless the quantity names an element, that atom can be of another element from one member to the next, as the one that binds comes first. Outside metals each face has its own zero, its vacuum level, so a change of binding energy between faces includes that of their potentials, and spectra wouldn't show it as it stands. Members can differ in their site and coverage, and their own records have the known errors."], "members": [{"member": "N", "note": "1s of N, bonded to 4 Mo of the surface", "r²SCAN": 396.9, "RPBE": 397.01, "PBEsol": 397.23}, {"member": "NH2", "note": "1s of N in NH2, bonded to 2 H, and to 2 Mo of the surface", "r²SCAN": 398.02, "RPBE": 398.08, "PBEsol": 398.16}, {"member": "NH3", "note": "1s of N in NH3, bonded to 3 H, and to Mo of the surface", "r²SCAN": 400.3, "RPBE": 400.29, "PBEsol": 400.22}], "agreement": {"margin": 0.1, "all methods": {"on_each_member's_sign": {"agree": 3, "disagree": 0}, "on_each_pair's_order": {"agree": 3, "disagree": 0}}, "RPBE against r²SCAN": {"on_each_member's_sign": {"agree": 3, "disagree": 0}, "on_each_pair's_order": {"agree": 3, "disagree": 0}, "mean_difference": 0.0533, "mean_absolute_difference_as_percent_of_the_mean_size": 0.0, "mean_absolute_difference_in_changes_between_members_as_percent_of_their_mean_size": 3.5}, "PBEsol against r²SCAN": {"on_each_member's_sign": {"agree": 3, "disagree": 0}, "on_each_pair's_order": {"agree": 3, "disagree": 0}, "mean_difference": 0.13, "mean_absolute_difference_as_percent_of_the_mean_size": 0.0, "mean_absolute_difference_in_changes_between_members_as_percent_of_their_mean_size": 12.1}}}, {"quantity": "shift from the substrate's own line, of a surface atom that the species has changed, in eV", "methods_and_checks": ["Plane-wave PAW DFT in VASP 6.6.1, as the difference of total energies with and without a core hole, corrected on a surface for the hole's periodic images. Each functional takes the same structure, which r²SCAN+rVV10 in our DFT code relaxed, mostly from a learned potential's proposal. Each element's binding energies are tied to one measured line, so the functionals' agreement on their size shows little, and it's their changes between members that test them. The runs have a frozen core, and on our test molecules r²SCAN's 2p shifts of Al, Si, P and S were on average 6 to 7% larger than all-electron PySCF's, by up to 0.6 eV, and some metals' were off by as large a share or more. A small shift whose initial- and final-state parts nearly cancel can be off by a larger one. A member with unlike atoms of an element gives the sort that its note names. Unless the quantity names an element, that atom can be of another element from one member to the next, as the one that binds comes first. Outside metals each face has its own zero, its vacuum level, so a change of binding energy between faces includes that of their potentials, and spectra wouldn't show it as it stands. Members can differ in their site and coverage, and their own records have the known errors."], "members": [{"member": "N", "note": "3d5/2 of surface Mo bonded to O and 9 Mo, and to N of the species", "r²SCAN": 0.14, "RPBE": 0.09, "PBEsol": 0.07}, {"member": "NH2", "note": "3d5/2 of surface Mo bonded to O and 10 Mo, and to N of the species", "r²SCAN": 0.25, "RPBE": 0.2, "PBEsol": 0.19}, {"member": "NH3", "note": "3d5/2 of surface Mo bonded to O and 10 Mo, and to N of the species", "r²SCAN": 0.24, "RPBE": 0.18, "PBEsol": 0.19}], "agreement": {"margin": 0.1, "all methods": {"on_each_member's_sign": {"agree": 2, "disagree": 0, "too_close_to_tell": 1}, "on_each_pair's_order": {"agree": 1, "disagree": 0, "too_close_to_tell": 2}}, "RPBE against r²SCAN": {"on_each_member's_sign": {"agree": 2, "disagree": 0, "too_close_to_tell": 1}, "on_each_pair's_order": {"agree": 1, "disagree": 0, "too_close_to_tell": 2}, "mean_difference": -0.0533, "mean_absolute_difference_as_percent_of_the_mean_size": 25.4, "mean_absolute_difference_in_changes_between_members_as_percent_of_their_mean_size": null}, "PBEsol against r²SCAN": {"on_each_member's_sign": {"agree": 2, "disagree": 0, "too_close_to_tell": 1}, "on_each_pair's_order": {"agree": 1, "disagree": 0, "too_close_to_tell": 2}, "mean_difference": -0.06, "mean_absolute_difference_as_percent_of_the_mean_size": 28.6, "mean_absolute_difference_in_changes_between_members_as_percent_of_their_mean_size": null}}}]}